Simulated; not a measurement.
{"formula": "RbSrMnCl5", "space_group": "C2/c", "property": "electric field gradients and quadrupole couplings", "method": {"name": "r²SCAN+U+rVV10 (U = 1.7 eV on Mn)", "program": "dft", "known_error": "In our tests on 74 crystals, none a known magnet or with a U, 83 quadrupole couplings lay typically 10% from the measured ones, but small ones can be far off, and in four salts with nearly degenerate d orbitals Fe's Mössbauer splittings were mostly 1.6 to 3 times too large."}, "notes": ["The gradients are for atoms at rest. Vzz is the tensor's principal value of largest size. A coupling is the size of eQVzz/h, for the isotope's tabulated quadrupole moment Q (Stone, IAEA, INDC(NDS)-0833, 2021). A site's number counts its element's sites in the structure's order.", "The gradients are those of the magnetic state, whose order, uneven filling of the orbitals or slight distortion can give a site a gradient or an asymmetry that the structure's symmetry forbids. Where it makes a site's atoms differ, the largest is given. An NQR line leaves out the hyperfine field of that order, which would split it.", "The remaining notes are on the crystal's structure and ground state.", "In our tests on five chlorides and bromides, the gap in r²SCAN with a U was up to 1.5 eV too narrow.", "r²SCAN+U+rVV10 can choose the wrong magnetic order, or give one to a crystal that really has none."], "caution": "The crystal's structure or ground state is in some doubt; see the notes after the results.", "structure": {"cell": {"a": 9.021, "b": 12.48, "c": 9.872, "beta": 111.81}, "sites": [["Rb", "4e", 0, 0.3525, 0.25], ["Sr", "4a", 0, 0, 0], ["Mn", "4e", 0, 0.6829, 0.25], ["Cl", "4e", 0, 0.1004, 0.25], ["Cl", "8f", 0.1241, 0.2077, 0.6267], ["Cl", "8f", 0.1709, 0.4294, 0.9399]], "relaxed_in": "r²SCAN+U+rVV10 (U = 1.7 eV on Mn)", "starting_structure": "a calculated one from the Alexandria database"}, "values": {"sites": {"Rb": {"Vzz_1e21_V_per_m2": 4.62, "asymmetry": 0.3, "isotope": "87Rb", "quadrupole_coupling_size_MHz": 14.9, "highest_NQR_line_MHz": 7.57}, "Sr": {"Vzz_1e21_V_per_m2": -6.48, "asymmetry": 0.08, "isotope": "87Sr", "quadrupole_coupling_size_MHz": 47.8, "highest_NQR_line_MHz": 7.96}, "Mn": {"Vzz_1e21_V_per_m2": 1.86, "asymmetry": 0.57, "isotope": "55Mn", "quadrupole_coupling_size_MHz": 14.9, "highest_NQR_line_MHz": 4.22}, "Cl1": {"Vzz_1e21_V_per_m2": -1.55, "asymmetry": 0.51, "Vzz_axis": "at 82° to its shortest bond (to Sr)", "isotope": "35Cl", "quadrupole_coupling_size_MHz": 3.06, "highest_NQR_line_MHz": 1.59}, "Cl2": {"Vzz_1e21_V_per_m2": 6.72, "asymmetry": 0.19, "Vzz_axis": "towards a neighbouring Mn", "isotope": "35Cl", "quadrupole_coupling_size_MHz": 13.3, "highest_NQR_line_MHz": 6.68}, "Cl3": {"Vzz_1e21_V_per_m2": 6.68, "asymmetry": 0.12, "Vzz_axis": "towards a neighbouring Mn", "isotope": "35Cl", "quadrupole_coupling_size_MHz": 13.2, "highest_NQR_line_MHz": 6.61}}}, "ground_state": {"method": "r²SCAN+U+rVV10", "program": "dft", "energy_above_hull_meV_per_atom": 90, "magnetic_order": "ferromagnetic", "kind_of_order_is_decided_in_this_method": false}, "notes_on_the_results": {"notes": ["By Löwdin's projections, Cl1's p orbital along the axis of Vzz holds 1.88 electrons, and the two across it 1.85 each on average; Cl2's p orbital along the axis of Vzz holds 1.81 electrons, and the two across it 1.91 each on average; Cl3's p orbital along the axis of Vzz holds 1.81 electrons, and the two across it 1.91 each on average. These counts move charge from anions to cations, so they compare only between sites with like neighbours, and to about 0.03 electron. In our tests an imbalance of under 0.2 electron followed the gradient poorly.", "The remaining notes are on the crystal's structure and ground state.", "The magnetic order is undecided, since the lowest states are too close to rank with confidence.", "The gap depends on the order: in r²SCAN+U+rVV10 and on the same k-points, another state, with opposed spins and no net moment, has a gap that is 0.26 eV wider."]}, "run_times": {"this_property": ["r²SCAN+U+rVV10 single point with electric field gradients (16 atoms, 84 k-points, spin-polarised): 33 s on 16 vCPUs (Intel Xeon).", "r²SCAN+U+rVV10 single point (16 atoms, 84 k-points, spin-polarised): 69 s on 16 vCPUs (Intel Xeon).", "Together these used 27 vCPU-minutes."]}}